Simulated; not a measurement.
{"formula": "Ru2MnSi", "space_group": "Fm-3m", "property": "relaxed structure and ground state", "method": {"name": "BEEF-vdW", "program": "VASP 6.6.1", "in_general": "The crystal is relaxed with density functional theory in VASP, a plane-wave PAW code, using BEEF-vdW, a nonlocal van der Waals functional that was trained on molecules, solids and surfaces, with spin. DFT starts from a learned potential's guess (PET-MAD or PET-OMat) where that lies near the starting structure, and from the starting structure too where the guess goes far. A few collinear magnetic orders are tried wherever a moment survives, and the relaxation keeps the starting symmetry unless such an order lowers it. All this is at 0 K, for perfectly ordered crystals, without zero-point energy, spin–orbit coupling or a Hubbard U. VASP gives the energies, forces and stresses, and our own optimiser moves the atoms and the cell, with the stress corrected for the finite cutoff."}, "structure": {"cell": {"a": 5.925}, "sites": [["Ru", "8c", 0.25, 0.25, 0.25], ["Mn", "4a", 0, 0, 0], ["Si", "4b", 0.5, 0.5, 0.5]], "relaxed_in": "BEEF-vdW", "starting_structure": "a calculated one from the Materials Cloud three-dimensional crystals database, as copied in the data set Massive Atomic Diversity", "before_relaxation": {"space_group": "Fm-3m", "cell": {"a": 5.844}, "sites": [["Ru", "8c", 0.25, 0.25, 0.25], ["Mn", "4a", 0, 0, 0], ["Si", "4b", 0.5, 0.5, 0.5]]}}, "values": {"volume_Å3_per_atom": 13.0, "density_g_per_cm3": 9.11, "formation_energy_eV_per_atom": -0.494, "band_gap_eV": 0.0, "magnetic_order": "antiferromagnetic", "net_spin_moment_μB_per_formula_unit": 0.0, "largest_atomic_spin_moment_μB": 3.04}, "notes_on_the_results": {"notes": ["Relaxed Ru₂MnSi: space group Fm-3m, 4 atoms in the primitive cell, 13.00 Å³ per atom, 9.11 g/cm³", "Neighbours: Ru has 4 Si at 2.57 Å, 4 Mn at 2.57 Å and 6 Ru at 2.96 Å. Mn has 8 Ru at 2.57 Å and 6 Si at 2.96 Å. Si has 8 Ru at 2.57 Å and 6 Mn at 2.96 Å.", "Formation energy: −0.494 eV per atom, from hcp Ru (space group P6_3/mmc), α-Mn (space group I-43m, taken as ferrimagnetic, unlike the real metal) and Si (space group Fd-3m).", "Magnetism: antiferromagnetic, with no net moment. Spins are opposed in half of the Mn–Mn pairs at 4.19 Å and in all at 5.93 Å. The spins form alternating (111) layers, 3.4 Å apart. The moments within atomic spheres, whose radii are about 0.4 of each atom's shortest bond and so grow with it, are Ru ±0.08, Mn ±3.04 μB.", "This is the lowest state found from five collinear starts. On the structure relaxed from parallel spins, rougher runs with fewer k-points give the states these energies in meV per Mn, by the share of Mn–Mn pairs that are opposed: this order (half at 4.19 Å and all at 5.92 Å), −47; parallel, 0; 2/3 at 4.19 Å and none at 5.92 Å, +46; 2/3 at 4.19 Å and 1/3 at 5.92 Å, +64. With each relaxed and with the full k-points, this state lies 46 meV per Mn below parallel spins. The list leaves out the state without moments, which lies at +1199.", "Band gap (BEEF-vdW): none, so it is a metal. The density of states at the Fermi level, averaged over about 0.1 eV, is 0.60 per eV per atom."]}, "run_times": {"this_calculation": ["VASP, BEEF-vdW single point, 8 runs: from 16 s (4 atoms, 5×5×5 k-mesh, spin-polarised, light settings) to 2.8 min (8 atoms, 500 k-points, spin-polarised) on 16 vCPUs, summing to 10 min.", "VASP, BEEF-vdW single point (16 atoms, 128 k-points, spin-polarised, light settings): 3.6 min on 32 vCPUs (AMD EPYC).", "The learned potential PET-OMat, finite-difference Hessian to precondition DFT's relaxation, 4 runs: from 8 s (4 atoms) to 9 s (8 atoms) on 4 vCPUs (Intel Xeon), summing to 33 s.", "VASP, BEEF-vdW relaxation, 4 runs (spin-polarised, 3 steps): from 2.4 min (4 atoms, 7×7×7 k-mesh) to 13 min (8 atoms, 500 k-points) on 16 vCPUs (AMD EPYC), summing to 25 min.", "VASP, BEEF-vdW single point with band energies (8 atoms, 500 k-points, bands at 150 k-points, spin-polarised): 5.2 min on 16 vCPUs (AMD EPYC).", "Together these used 13 vCPU-hours."]}}